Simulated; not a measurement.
{"formula": "Tl3BiSc2Se6", "space_group": "C2/m", "property": "relaxed structure and formation energy", "method": {"name": "r²SCAN+rVV10", "program": "dft"}, "notes": ["A learned potential took the relaxation's first steps, and DFT finished it. No distortion of lower symmetry was looked for, except any that an order of spins or orbitals brings, so the crystal may be unstable against one.", "The values with spin–orbit coupling rest on a further run, with no atom moved. All the others leave it out. In our tests on four compounds of Pb, formation energies lay 0.12 eV per atom below measured enthalpies on average without the coupling, and 0.03 below with it.", "The hull is built from a list of measured and predicted phases of these elements, in the same method. Most of those were relaxed by a learned potential and then loosely by DFT, which in a few left the potential's cell as it was.", "In our tests the cohesive energies of 22 transition metals missed by 0.4 eV per atom on average, and a compound carries its elements' errors in proportion.", "Without spin–orbit coupling, which lowers free atoms of Tl, Pb, Bi and Po, the cohesive energy is too high.", "A label such as Tl1 counts that element's sites, in the structure's order.", "Our list of phases has no other structure of this formula, so none was compared.", "Without spin–orbit coupling, the gap in r²SCAN+rVV10 of a compound of Pb, Bi or Po can be far wider than the real one, as it is in PbTe and Bi₂Te₃.", "With spin–orbit coupling a gap in r²SCAN+rVV10 is usually too narrow, so it needn't be nearer the real one than the gap without."], "caution": "Some of these results are doubtful; see the notes after them.", "values": {"formation_energy_eV_per_atom": -1.134, "energy_above_hull_meV_per_atom": 5, "cohesive_energy_eV_per_atom": 3.99, "band_gap_eV": 0.63, "gap_is_direct": false, "least_direct_gap_eV": 1.48, "density_g_per_cm3": 7.11, "volume_Å3_per_atom": 26.98, "magnetic_order": "none", "formation_energy_with_spin_orbit_eV_per_atom": -1.073, "band_gap_with_spin_orbit_eV": 0.29, "least_direct_gap_with_spin_orbit_eV": 1.01, "dimensions_of_bonding": 3, "is_polar": false, "nearest_neighbours_Å": {"Sc–Se": 2.73, "Bi–Se": 2.9, "Tl–Se": 3.17}, "neighbours": {"Tl1": "6 Se (2 at 3.17 and 4 at 3.30 Å) [TlSe₆ octahedron, angles 75 to 105°]", "Tl2": "6 Se (2 at 3.20, 2 at 3.29 and 2 at 3.31 Å) [TlSe₆ octahedron, angles 74 to 107°]", "Bi": "6 Se (2 at 2.90 and 4 at 2.92 Å) [BiSe₆ octahedron, angles 85 to 95°]", "Sc": "6 Se (2 at 2.73, 2 at 2.74 and 2 at 2.75 Å) [ScSe₆ octahedron, angles 84 to 93°]", "Se1": "2 Sc at 2.73 Å, 1 Bi at 2.90 Å and 3 Tl (1 at 3.17 and 2 at 3.29 Å)", "Se2": "2 Sc at 2.74 and 2.75 Å, 1 Bi at 2.92 Å and 3 Tl (1 at 3.20, 1 at 3.30 and 1 at 3.31 Å)"}, "shortest_distances_of_other_pairs_Å": {"Tl–Tl": 3.9}, "lowest_mixture_of_other_formulas": [{"formula": "TlScSe2", "space_group": "R-3m", "share_of_atoms": 0.667, "formation_energy_eV_per_atom": -1.457, "structure_is_from": "the Materials Project"}, {"formula": "TlBiSe2", "space_group": "R-3m", "share_of_atoms": 0.333, "formation_energy_eV_per_atom": -0.505, "structure_is_from": "the Materials Project"}], "energy_above_that_mixture_meV_per_atom": 5}, "structure": {"cell": {"a": 7.011, "b": 12.122, "c": 7.965, "beta": 106.99}, "sites": [["Tl", "2a", 0, 0, 0], ["Tl", "4g", 0, 0.3393, 0], ["Bi", "2d", 0, 0.5, 0.5], ["Sc", "4h", 0, 0.1673, 0.5], ["Se", "4i", 0.2125, 0, 0.6986], ["Se", "8j", 0.2443, 0.3233, 0.7031]], "relaxed_in": "r²SCAN+rVV10", "before_relaxation": {"source": "a calculated one from the Alexandria database", "space_group": "C2/m", "cell": {"a": 7.101, "b": 12.285, "c": 8.046, "beta": 107.06}, "sites": [["Tl", "2a", 0, 0, 0], ["Tl", "4g", 0, 0.3388, 0], ["Bi", "2d", 0, 0.5, 0.5], ["Sc", "4h", 0, 0.1673, 0.5], ["Se", "4i", 0.2118, 0, 0.6974], ["Se", "8j", 0.2439, 0.3231, 0.7011]]}}, "notes_on_the_results": {"notes": ["With a gap as narrow as this crystal's, r²SCAN+rVV10 can put the wrong valley lowest, as it does in Ge.", "Through its 6 Se, each Tl shares edges with 6 Tl, 2 Bi and 4 Sc, and corners with 2 Bi and 4 Sc. Through its 6 Se, Bi shares edges with 6 Tl and 6 Sc, and corners with 6 Tl. Through its 6 Se, Sc shares edges with 6 Tl, 3 Bi and 3 Sc, and corners with 6 Tl.", "The formation energy is relative to hcp Tl, rhombohedral Bi, hcp Sc (ferromagnetic in r²SCAN+rVV10, unlike the real metal; the moments lower that metal by about 40 meV per Sc atom) and trigonal Se.", "No moments survive from a start with parallel spins.", "The band gap is indirect, from the zone-boundary point k = (0, 0, 0.5) to the zone-boundary point k = (0.5, 0.5, −0.5). The least direct gap lies at the zone-boundary point k = (0, 0, 0.5). Here k is in the reciprocal axes of the conventional cell."], "on_the_method": {"known_error": "On compounds with a large volume per atom in our tests, it missed measured formation enthalpies by 0.06 eV per atom and volumes by 1.7% on average. Its competing phases and elements may have used any of our builds. Put on one zero, their energies agreed within 0.13 meV per atom in nine of ten, but about one magnetic run in fifty ended in another state."}}, "run_times": {"relaxation_and_ground_state": ["The learned potential PET-MAD, first guess at the structure, which DFT may not use (12 atoms): 14 s on 4 vCPUs (AMD EPYC).", "r²SCAN+rVV10 single point, 2 runs (12 atoms): 15 s (36 k-points) and 23 s (30 k-points, spin-polarised) on 4 vCPUs (Intel Xeon).", "r²SCAN+rVV10 relaxation, 2 runs (12 atoms): 17 s (63 k-points, 6 steps) and 20 s (135 k-points, 2 steps) on 16 vCPUs (Intel Xeon).", "r²SCAN+rVV10 single point with band energies, 3 runs (12 atoms, 84 k-points): from 5 s (bands at 10 k-points) to 13 s (bands at 54 k-points) on 16 vCPUs, summing to 29 s.", "r²SCAN+rVV10+SOC single point with band energies, 2 runs (12 atoms, 36 k-points): 19 s (bands at 11 k-points) and 28 s (with a search for the band edges over many further k-points) on 16 vCPUs (Intel Xeon).", "Together these used 34 vCPU-minutes."]}}